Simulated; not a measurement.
{"formula": "Ca4RuN4", "space_group": "P-1", "property": "relaxed structure and formation energy", "method": {"name": "r²SCAN", "program": "dft", "known_error": "On compounds other than oxides and halides in our tests, it missed measured formation enthalpies by 0.06 eV per atom and volumes by 1.6% on average. Its competing phases and elements may have used any of our builds. Put on one zero, their energies agreed within 0.13 meV per atom in nine of ten, but about one magnetic run in fifty ended in another state."}, "notes": ["A learned potential took the relaxation's first steps, and DFT finished it. No distortion of lower symmetry was looked for, except any that an order of spins or orbitals brings, so the crystal may be unstable against one.", "The hull is built from a list of measured and predicted phases of these elements, in the same method. Most of those were relaxed by a learned potential and then loosely by DFT, which in a few left the potential's cell as it was.", "In our tests the cohesive energies of 22 transition metals missed by 0.4 eV per atom on average, and a compound carries its elements' errors in proportion.", "A label such as Ca1 counts that element's sites, in the structure's order.", "The formation energy is relative to fcc Ca, hcp Ru and N₂ molecules.", "Our list of phases has no other structure of this formula, so none was compared.", "The relaxed crystal is itself among the listed phases, one from the Materials Project."], "caution": "Some of these results are doubtful; see the notes after them.", "values": {"formation_energy_eV_per_atom": -0.775, "energy_above_hull_meV_per_atom": 95, "cohesive_energy_eV_per_atom": 4.53, "band_gap_eV": 0.09, "gap_is_direct": false, "least_direct_gap_eV": 0.35, "density_g_per_cm3": 3.86, "volume_Å3_per_atom": 15.18, "magnetic_order": "none", "dimensions_of_bonding": 3, "is_polar": false, "nearest_neighbours_Å": {"Ru–N": 1.81, "Ca–N": 2.34}, "neighbours": {"Ca1": "5 N at 2.34 to 2.61 Å [CaN₅ square pyramid]", "Ca2": "4 N (1 at 2.34, 1 at 2.44 and 2 at 2.47 Å) [CaN₄, with angles of 83 to 148°]", "Ca3": "5 N at 2.39 to 2.58 Å [distorted CaN₅ trigonal bipyramid]", "Ca4": "6 N at 2.45 to 2.86 Å", "Ru": "4 N at 1.81 to 2.08 Å [RuN₄, with angles of 86 to 128°]", "N1 and N2": "1 Ru at 1.81 to 2.01 Å and 5 Ca at 2.34 to 2.86 Å", "N3 and N4": "1 Ru at 1.97 to 2.08 Å and 5 Ca at 2.34 to 2.51 Å"}, "shortest_distances_of_other_pairs_Å": {"Ca–Ru": 3.05, "Ca–Ca": 3.06}, "lowest_mixture_of_other_formulas": [{"formula": "Ca3RuN3", "space_group": "Cmcm", "share_of_atoms": 0.778, "formation_energy_eV_per_atom": -0.874, "structure_is_from": "Alexandria"}, {"formula": "CaN", "space_group": "C2/m", "share_of_atoms": 0.222, "formation_energy_eV_per_atom": -0.856, "structure_is_by_analogy": true}], "energy_above_that_mixture_meV_per_atom": 95}, "structure": {"cell": {"a": 6.022, "b": 6.035, "c": 8.573, "alpha": 87.48, "beta": 70.16, "gamma": 69.34}, "sites": [["Ca", "2i", 0.0612, 0.2338, 0.4317], ["Ca", "2i", 0.1908, 0.2265, 0.0192], ["Ca", "2i", 0.2689, 0.7166, 0.1533], ["Ca", "2i", 0.4289, 0.2926, 0.6209], ["Ru", "2i", 0.382, 0.8003, 0.7564], ["N", "2i", 0.1708, -0.0002, 0.6614], ["N", "2i", 0.2695, 0.554, 0.8907], ["N", "2i", 0.3008, 0.4828, 0.3829], ["N", "2i", 0.4206, 0.0232, 0.2018]], "relaxed_in": "r²SCAN", "before_relaxation": {"source": "a calculated one from the Materials Project", "space_group": "P-1", "cell": {"a": 6.052, "b": 6.073, "c": 8.636, "alpha": 87.6, "beta": 70.23, "gamma": 69.38}, "sites": [["Ca", "2i", 0.0595, 0.2339, 0.4312], ["Ca", "2i", 0.1914, 0.2274, 0.0188], ["Ca", "2i", 0.2651, 0.7168, 0.1545], ["Ca", "2i", 0.4282, 0.2904, 0.6207], ["Ru", "2i", 0.3853, 0.7991, 0.7568], ["N", "2i", 0.1715, 0.0037, 0.6616], ["N", "2i", 0.2686, 0.5552, 0.8901], ["N", "2i", 0.3016, 0.4821, 0.3832], ["N", "2i", 0.4192, 0.0212, 0.2024]]}}, "notes_on_the_results": {"notes": ["With a gap as narrow as this crystal's, r²SCAN can put the wrong valley lowest, as it does in Ge.", "Through its 4 to 6 N, each Ca shares a face with 0 to 1 Ca, edges with 4 to 7 Ca and 0 to 3 Ru, and corners with 6 to 9 Ca (Ca–N–Ca 81 to 174°) and 0 to 4 Ru. Through its 4 N, Ru shares edges with 5 Ca, and corners with 10 Ca.", "No lower state came from starting with parallel or opposed spins.", "The band gap is indirect, from a point near k = (0.39, 0.37, −0.03) to the zone-boundary point k = (0, 0.5, −0.5). The least direct gap lies at a point near k = (0.01, 0.5, −0.43). Here k is in the reciprocal axes of the conventional cell.", "In r²SCAN, a gap as narrow as this crystal's is often half the real one, or less."]}, "run_times": {"relaxation_and_ground_state": ["The learned potential PET-MAD, first guess at the structure, which DFT may not use (18 atoms): 16 s on 4 vCPUs (Intel Xeon).", "r²SCAN single point, 3 runs (18 atoms): from 14 s (40 k-points, spin-polarised) to 18 s (144 k-points) on 16 vCPUs (AMD EPYC), summing to 47 s.", "r²SCAN relaxation (18 atoms, 168 k-points, 8 steps): 35 s on 16 vCPUs (AMD EPYC).", "r²SCAN single point, 15 runs (light settings): from 7 s (18 atoms, 75 k-points) to 21 s (36 atoms, 40 k-points, spin-polarised) on 16 vCPUs (AMD EPYC), summing to 3.4 min.", "r²SCAN single point with band energies, 3 runs (18 atoms, 90 k-points): from 11 s (bands at 30 k-points) to 24 s (bands at 294 k-points) on 16 vCPUs (AMD EPYC), summing to 48 s.", "Together these used 91 vCPU-minutes."]}}